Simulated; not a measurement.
{"formula": "GdOs2B2", "space_group": "Fddd", "property": "magnetic ground state among collinear orders", "method": {"name": "r²SCAN", "program": "dft", "known_error": "On compounds whose moments are Gd's in our tests, it told rightly whether a magnet has a net moment or is an antiferromagnet in 74 of 88, and gave a net moment to 14 of the 68 antiferromagnets. Its competing phases and elements may have used one too. Put on one zero, their energies agreed within 0.13 meV per atom in nine of ten, but about one magnetic run in fifty ended in another state."}, "notes": ["The moments are spins alone, and a site's is that within a sphere whose radius is about 0.4 of its atom's shortest bond.", "The values with spin–orbit coupling rest on a further run, with no atom moved and the spins started along c. All the others leave it out.", "The polarisation is averaged over about 0.1 eV.", "r²SCAN can choose the wrong magnetic order in a metal."], "caution": "Some of these results are doubtful; see the notes after them.", "values": {"magnetic_order": "ferromagnetic", "kind_of_order_is_decided_in_this_method": false, "net_moment_μB_per_formula_unit": 6.97, "magnetisation_T": 1.11, "site_moments_μB": {"Gd": 7.0, "Os": -0.05}, "spin_polarisation_at_fermi_level_percent": 15, "with_spin_orbit": {"sizes_of_spin_moments_μB": {"Gd": 6.97}, "net_spin_moment_μB_per_formula_unit": 6.95}, "without_it_on_the_same_k_points": {"sizes_of_spin_moments_μB": {"Gd": 7.0}, "net_spin_moment_μB_per_formula_unit": 6.98}, "list_of_orders": [{"order": "parallel spins", "energy_meV_per_magnetic_atom": 0}, {"order": "spins opposed in half of the Gd–Gd pairs at 3.72 Å, none at 5.59 Å and all at 5.94 Å", "energy_meV_per_magnetic_atom": 0.5}, {"order": "spins opposed in 1/4 of the Gd–Gd pairs at 3.72 Å, half at 5.59 Å and half at 5.94 Å", "energy_meV_per_magnetic_atom": 1.6}, {"order": "spins opposed in 3/4 of the Gd–Gd pairs at 3.72 Å, half at 5.59 Å and half at 5.94 Å", "energy_meV_per_magnetic_atom": 2.3}, {"order": "spins opposed in all of the Gd–Gd pairs at 3.72 Å, none at 5.59 Å and none at 5.94 Å", "energy_meV_per_magnetic_atom": 3.5}]}, "structure": {"origin_choice": 2, "cell": {"a": 6.674, "b": 8.958, "c": 9.835}, "sites": [["Gd", "8a", 0.125, 0.125, 0.125], ["Os", "16g", 0.125, 0.125, 0.4867], ["B", "16f", 0.125, 0.4359, 0.125]], "relaxed_in": "r²SCAN", "starting_structure": "a calculated one from the Materials Project"}, "ground_state": {"method": "r²SCAN", "program": "dft", "energy_above_hull_meV_per_atom": 0}, "notes_on_the_results": {"notes": ["By their coarse meshes of k-points, the list's energies can be several meV off.", "The magnetic order is undecided, since the lowest states are too close to rank with confidence. One of them has opposed spins and no net moment, and the values are for another.", "This is the lowest state found from seven collinear starts. The list's distances and energies, per Gd, are from rougher runs with fewer k-points, on the structure relaxed from parallel spins. With the full k-points, and relaxed only where that promised a gain, the best other state lies 1.3 meV per Gd higher. The list leaves out further states, from +3.0 up."]}}